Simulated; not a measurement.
{"formula": "SrIrO4", "space_group": "C2/c", "property": "magnetic ground state among collinear orders", "method": {"name": "r²SCAN", "program": "dft", "known_error": "On insulators without a U in our tests, it told rightly whether a magnet has a net moment or is an antiferromagnet in 124 of 135, missed measured ordered moments by 0.4 μB on average, and gave an order to 9 of 22 that really have none."}, "notes": ["The moments are spins alone, and a site's is that within a sphere whose radius is about 0.4 of its atom's shortest bond. That holds only a third to three quarters of a 4d or 5d ion's spin.", "A label such as O1 counts that element's sites, in the structure's order.", "The values with spin–orbit coupling rest on a further run, with no atom moved and the spins started along c. All the others leave it out.", "The magnetic orders were compared without spin–orbit coupling, which is strong on Ir, and can change which is lowest."], "caution": "Some of these results are doubtful; see the notes after them.", "structure": {"cell": {"a": 5.437, "b": 13.101, "c": 5.071, "beta": 91.57}, "sites": [["Sr", "4e", 0, 0.1659, 0.25], ["Ir", "4e", 0, 0.4326, 0.25], ["O", "8f", 0.1864, 0.4551, 0.5762], ["O", "8f", 0.2239, 0.3346, 0.1533]], "relaxed_in": "r²SCAN", "starting_structure": "a calculated one from the Alexandria database"}, "values": {"magnetic_order": "antiferromagnetic", "kind_of_order_is_decided_in_this_method": true, "net_moment_μB_per_formula_unit": 0.0, "site_moments_μB": {"Ir": [0.92, -0.92], "O1": [0.07, -0.07], "O2": [0.35, -0.35]}, "with_spin_orbit": {"sizes_of_spin_moments_μB": {"Ir": 0.85, "O": {"from": 0.06, "to": 0.33}}}, "without_it_on_the_same_k_points": {"sizes_of_spin_moments_μB": {"Ir": 0.92, "O": {"from": 0.07, "to": 0.35}}}, "list_of_orders": [{"order": "spins opposed in all of the Ir–Ir pairs at 3.06 Å, all at 5.51 Å and half at 6.06 Å", "energy_meV_per_magnetic_atom": -109}, {"order": "the ground state's order (spins opposed in all of the Ir–Ir pairs at 3.06 Å, none at 5.51 Å and all at 6.06 Å)", "energy_meV_per_magnetic_atom": -109}, {"order": "spins opposed in all of the Ir–Ir pairs at 3.06 Å, none at 5.51 Å and none at 6.06 Å", "energy_meV_per_magnetic_atom": -102}, {"order": "spins opposed in half of the Ir–Ir pairs at 3.06 Å, all at 5.51 Å and none at 6.06 Å", "energy_meV_per_magnetic_atom": -78}, {"order": "parallel spins", "energy_meV_per_magnetic_atom": 0}]}, "ground_state": {"method": "r²SCAN", "program": "dft", "energy_above_hull_meV_per_atom": 21}, "notes_on_the_results": {"notes": ["By their coarse meshes of k-points, the list's energies can be several meV off.", "Another structure of this formula, one built by analogy with a form of SrUO₄, in space group Pbcm, lies 9 meV per atom below the crystal.", "Spins are opposed in all of the Ir–Ir pairs at 3.09 Å. The spins form alternating (001) layers, 2.5 Å apart.", "This is the lowest state found from 11 collinear starts. The list's distances and energies, per Ir, are from rougher runs with fewer k-points, on the structure relaxed from parallel spins. With the two compared states relaxed and with the full k-points, this state lies 146 meV per Ir below parallel spins. The order that is lowest in the list has no final run to set against this one, so the pattern of the opposed spins is in doubt. The list leaves out further states, from −76 up.", "Without a U, the gap in r²SCAN of a compound with moments on an open d shell can be several times too narrow."]}}